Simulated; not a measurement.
{"formula": "K4Ru2OCl10", "space_group": "I4/mmm", "property": "electric field gradients and quadrupole couplings", "method": {"name": "r²SCAN+rVV10", "program": "dft", "known_error": "In our tests on 74 crystals, 83 quadrupole couplings of various elements lay typically 10% from the measured ones, and within 25% four times in five, though small ones can be far off."}, "notes": ["The gradients are for atoms at rest. Vzz is the tensor's principal value of largest size. A coupling is the size of eQVzz/h, for the isotope's tabulated quadrupole moment Q (Stone, IAEA, INDC(NDS)-0833, 2021). A site's number counts its element's sites in the structure's order."], "caution": "Some of these results are doubtful; see the notes after them.", "values": {"sites": {"K1": {"Vzz_1e21_V_per_m2": 0.44, "asymmetry": 0.99, "isotope": "39K", "quadrupole_coupling_size_MHz": 0.648, "highest_NQR_line_MHz": 0.374}, "K2": {"Vzz_1e21_V_per_m2": 0.023, "asymmetry": 0.0, "isotope": "39K", "quadrupole_coupling_size_MHz": 0.033, "highest_NQR_line_MHz": 0.017}, "Ru": {"Vzz_1e21_V_per_m2": 7.78, "asymmetry": 0.0, "isotope": "101Ru", "quadrupole_coupling_size_MHz": 86.5, "highest_NQR_line_MHz": 26.0}, "O": {"Vzz_1e21_V_per_m2": -1.32, "asymmetry": 0.0, "isotope": "17O", "quadrupole_coupling_size_MHz": 0.819, "highest_NQR_line_MHz": 0.246}, "Cl1": {"Vzz_1e21_V_per_m2": 13.8, "asymmetry": 0.0, "Vzz_axis": "along c (towards a neighbouring Ru)", "isotope": "35Cl", "quadrupole_coupling_size_MHz": 27.3, "highest_NQR_line_MHz": 13.7}, "Cl2": {"Vzz_1e21_V_per_m2": 18.4, "asymmetry": 0.02, "Vzz_axis": "at right angles to c (towards a neighbouring Ru)", "isotope": "35Cl", "quadrupole_coupling_size_MHz": 36.3, "highest_NQR_line_MHz": 18.2}}}, "structure": {"cell": {"a": 7.055, "c": 16.827}, "sites": [["K", "4c", 0, 0.5, 0], ["K", "4d", 0, 0.5, 0.25], ["Ru", "4e", 0, 0, 0.1059], ["O", "2a", 0, 0, 0], ["Cl", "4e", 0, 0, 0.2436], ["Cl", "16m", 0.2381, 0.2381, 0.114]], "relaxed_in": "r²SCAN+rVV10", "starting_structure": "a calculated one from the Materials Project"}, "ground_state": {"method": "r²SCAN+rVV10", "program": "dft", "energy_above_hull_meV_per_atom": 0, "magnetic_order": "none"}, "notes_on_the_results": {"notes": ["By Löwdin's projections, Cl1's p orbital along the axis of Vzz holds 1.65 electrons, and the two across it 1.89 each on average; Cl2's p orbital along the axis of Vzz holds 1.62 electrons, and the two across it 1.95 each on average. These counts move charge from anions to cations, so they compare only between sites with like neighbours, and to about 0.03 electron. In our tests such counts followed large changes of a gradient, but not always those of about 10%.", "Where the asymmetry is near 1, Vzz's sign and axis say little.", "The remaining notes are on the crystal's structure and ground state.", "At its size, the gap in r²SCAN+rVV10 is typically 20 to 40% too narrow, by our tests, and can be under half the real one."]}, "run_times": {"this_property": ["r²SCAN+rVV10 single point with electric field gradients (17 atoms, 147 k-points): 7 s on 16 vCPUs (AMD EPYC).", "r²SCAN+rVV10 single point (17 atoms, 147 k-points): 11 s on 16 vCPUs (AMD EPYC).", "Together these used 4.8 vCPU-minutes."]}}